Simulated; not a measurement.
{"formula": "YMn4P2", "space_group": "P4_2/mnm", "property": "altermagnetism and spin splitting", "method": {"name": "r²SCAN", "program": "The DFT code and BoltzTraP2 26.3.1", "known_error": "Its classing of a given order agreed with a second analysis for all 137 antiferromagnets in our tests, and r²SCAN overstated the largest splitting by 40% in the one metal that we set against photoemission (Yang et al., arXiv:2405.12575)."}, "notes": ["These values belong to the calculated collinear order, which may well not be the real one, and another order would have others.", "The remaining notes are on the crystal's structure and ground state.", "r²SCAN can give a metal moments that are too large, or that the real one lacks, and can choose the wrong order."], "values": {"is_altermagnet": true, "largest_spin_moment_within_a_sphere_μB": 3.0, "wave_type": "d", "mean_splitting_in_the_top_1_eV_of_filled_states_eV": 0.07, "mean_splitting_in_the_bottom_1_eV_of_empty_states_eV": 0.067, "largest_splitting_in_those_filled_states_eV": 0.51, "largest_spin_polarisation_of_a_current_percent": null, "is_clearly_below_other_sorts_of_order": null, "best_other_order_less_best_altermagnet_meV_per_magnetic_atom": 34}, "structure": {"cell": {"a": 7.351, "c": 3.778}, "sites": [["Y", "2a", 0, 0, 0], ["Mn", "8i", 0.1579, 0.5869, 0], ["P", "4f", 0.2894, 0.2894, 0]], "relaxed_in": "r²SCAN", "starting_structure": "a calculated one, made by putting other elements into a structure from the Materials Project or the Crystallography Open Database and relaxing it with the learned potential PET-OMat"}, "ground_state": {"method": "r²SCAN", "program": "dft", "energy_above_hull_meV_per_atom": 25, "magnetic_order": "antiferromagnetic"}, "notes_on_the_results": {"notes": ["In the calculated order, spins are opposed in 2/3 of the Mn–Mn pairs at 2.66 Å and in none at 3.78 Å. The real crystal's pattern can be another.", "It is an altermagnet, of d-wave type. No translation or inversion takes one spin's atoms to the other's, but a fourfold screw rotation does. So the two spins' bands are split, with a sign that changes across two surfaces through Γ. Of the orders that were searched, the best that isn't an altermagnet lies 34 meV per Mn higher. An order that alternates from cell to cell is no altermagnet. For each of the 5 distinct ways to double the cell, the one that is most like this order was also run, with no atom moved from this order's own relaxed structure. The lowest of those, which alternates across the (100) planes, lies 41 meV per Mn higher. The energy that is given for the best other order counts the lowest of the doubled cells too.", "The splittings leave out spin–orbit coupling, and are between each band and the same band of the other spin at its k-point. A mean splitting is over a mesh of 1,009 k-points that is skewed to keep off the planes where symmetry allows no splitting. The largest splitting found in the top 1 eV of the filled states is 0.51 eV, between −0.52 and −0.01 eV from the Fermi level, at a point near k = (0.21, 0.21, 0.05). Bands are paired in order of energy, which understates a splitting where they cross. By BoltzTraP2, at 300 K and with one relaxation time for both spins, a current is polarised by 4% at most, which is less than the k-mesh resolves. Here k is in the reciprocal axes of the conventional cell.", "The remaining notes are on the crystal's structure and ground state.", "The crystal's relaxation began in space group Pnnm with 14 atoms in the primitive cell, and ended within 0.03 Å of the higher symmetry of space group P4_2/mnm."]}, "run_times": {"this_property": ["r²SCAN single point with band energies (14 atoms, 450 k-points, bands at 504 k-points, spin-polarised): 61 s on 16 vCPUs (AMD EPYC).", "BoltzTraP2, band interpolation and Boltzmann transport for one spin (14 atoms, 7 bands, 300 irreducible k-points): 2 s on 16 vCPUs (AMD EPYC).", "r²SCAN single point, 6 runs (spin-polarised): from 16 s (14 atoms, 192 k-points) to 44 s (28 atoms, 96 k-points) on 16 vCPUs (AMD EPYC), summing to 3.3 min.", "Together these used 70 vCPU-minutes."]}}